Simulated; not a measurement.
{"formula": "Ba8RhPdPt2", "space_group": "Cmmm", "property": "orbital make-up of the electronic states", "method": {"name": "r²SCAN, with Löwdin's projections of the states", "program": "our DFT code", "known_error": "In our tests on 61 crystals, our DFT code and VASP agreed within 0.05 eV on a centre and 1 point on a share nine times in ten, but another choice of orbitals often changes a share by 10 to 60% of itself, and typically moves a centre by 0.1 eV, or by 0.3 for an early metal's d and 0.7 for a metal's p."}, "notes": ["Our DFT code projects the states on free atoms' orbitals, made orthogonal by Löwdin's method, and our own script averages over energy, so counts and shares are approximate.", "A shell's centre is the mean energy of the middle 80% of its filled states, over all its element's atoms, and its marks are the means around their 10% and 90% points. Its count includes its share of the bonds, so a formally empty shell has one too.", "Energies are from the Fermi level, and states are counted down to −12 eV, or −17 for Ba 5p. A shell may have gaps between its marks, so its centre is a mean and needn't be a level. Weight in a distant band can pull a mark far out, and the centre too.", "Densities of states are of both spins, and are converged to about 5%, except beside narrow peaks and in dips. Those at the Fermi level are averaged over about 0.1 eV, so beside a steep edge they take in its tail.", "The rest of the states lies in shells that aren't named, such as most elements' outer s, or in no orbital, as between the atoms. Most metals' empty p shells aren't projected on, so their neighbours' counts and shares take in part of that weight.", "The empty d shell of Ba is projected on for the shares, and not for the counts.", "The d shell of Ba is wide enough to take in part of the neighbours' states, so its weight at the Fermi level can be too high.", "These states are calculated without spin–orbit coupling, which would split Ba 5p and Pt 5d."], "values": {"filled_shells": {"Ba 5p": {"electrons_per_atom": 6.0, "centre_eV": -13.94, "lower_mark_eV": -14.2, "upper_mark_eV": -13.7}, "Rh 4d": {"electrons_per_atom": 9.1, "centre_eV": -1.5, "lower_mark_eV": -1.7, "upper_mark_eV": -1.3}, "Pd 4d": {"electrons_per_atom": 9.7, "centre_eV": -2.62, "lower_mark_eV": -2.9, "upper_mark_eV": -2.5}, "Pt 5d": {"electrons_per_atom": 9.5, "centre_eV": -2.76, "lower_mark_eV": -3.0, "upper_mark_eV": -2.5}}, "states_at_the_fermi_level_per_eV_per_atom": 0.43, "mean_states_per_eV_per_atom_in_ranges_from_the_fermi_level": {"−1.5 to 0 eV": 0.75, "−0.3 to 0 eV": 0.87, "0 to 0.3 eV": 0.32, "0 to 1.5 eV": 0.93}, "shares_at_the_fermi_level_percent": {"Ba 5d": 63, "Rh 4d": 2, "Pt 5d": 1, "the rest": 34}, "states_at_the_fermi_level_per_eV_per_atom_of_its_element": {"Ba 5d": 0.4, "Rh 4d": 0.083, "Pd 4d": 0.023, "Pt 5d": 0.036}}, "structure": {"cell": {"a": 10.564, "b": 10.594, "c": 9.262}, "sites": [["Ba", "4i", 0, 0.2951, 0], ["Ba", "4j", 0, 0.3034, 0.5], ["Ba", "8o", 0.1993, 0, 0.2422], ["Rh", "2a", 0, 0, 0], ["Pd", "2d", 0, 0, 0.5], ["Pt", "4l", 0, 0.5, 0.2484]], "relaxed_in": "r²SCAN", "starting_structure": "a calculated one from the Alexandria database"}, "ground_state": {"method": "r²SCAN", "program": "our DFT code", "energy_above_hull_meV_per_atom": 10, "magnetic_order": "none"}, "notes_on_the_results": {"notes": ["Within 1.5 eV of the Fermi level the density of states, per eV and atom and averaged over about 0.1 eV, is highest (2.05) at +1.40 eV. Within 1.5 eV of the Fermi level it is lowest (0.010) at −0.85 eV.", "The remaining notes are on the crystal's structure and ground state.", "The crystal's relaxation began in space group P2/m with 12 atoms in the primitive cell, and ended within 0.03 Å of the higher symmetry of space group Cmmm."]}, "run_times": {"this_property": ["Our DFT code, r²SCAN single point with density of states, 2 runs (12 atoms, 100 k-points, 567-point k-mesh for the density of states): 57 to 66 s each on 16 vCPUs (AMD EPYC).", "Of these, the runs added for the analysis of the shells (methods run: r²SCAN) used 18 vCPU-minutes.", "Of these, the runs added for the analysis of the Fermi level (methods run: r²SCAN) used 15 vCPU-minutes.", "A calculation may also rest on runs that weren't added for it."]}}